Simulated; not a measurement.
{"formula": "Y3ScO6", "space_group": "Cmc2_1", "property": "point defect", "of": {"defect": "Y vacancy", "site": ["Y", "8b", 0.1998, 0.3874, 0.053]}, "method": {"name": "HSE06 supercell at one k-point, with the atoms held where r²SCAN left them after a search in PBEsol, and corrected for its size", "program": "VASP 6.6.1, with our DFT code for the band gap and the permittivities, and pydefect 0.10.1 for the correction"}, "notes": ["At a charge of −1 or above, the vacancy's holes can bond the anions around it in many ways. So further starting structures brought those anions together, or moved one towards the empty site. The most promising new structures, if any, were also relaxed in r²SCAN, and count where it finds them clearly lower. A still lower one isn't ruled out.", "Only the nearest neighbours are listed, so longer bonds may be left out.", "The remaining notes are on the crystal's structure and ground state.", "The gap in r²SCAN is typically 20 to 30% too narrow, by our tests."], "caution": "Some of these results are doubtful; see the notes after them.", "structure": {"cell": {"a": 8.909, "b": 10.938, "c": 5.533}, "sites": [["Y", "4a", 0, 0.1028, 0], ["Y", "8b", 0.1998, 0.3874, 0.053], ["Sc", "4a", 0, 0.3388, 0.57], ["O", "4a", 0, 0.2775, 0.2254], ["O", "4a", 0, 0.4825, 0.8346], ["O", "8b", 0.1557, 0.2477, 0.7494], ["O", "8b", 0.1608, 0.0147, 0.2743]], "relaxed_in": "r²SCAN", "starting_structure": "a calculated one from the Alexandria database"}, "values": {"host_band_gap_eV": 5.39, "stable_charges": [2, 1, 0, -1, -3], "transition_levels": [{"charges": "+2/+1", "above_valence_band_eV": 0.53, "below_conduction_band_eV": 4.86}, {"charges": "+1/0", "above_valence_band_eV": 1.11, "below_conduction_band_eV": 4.28}, {"charges": "0/-1", "above_valence_band_eV": 1.17, "below_conduction_band_eV": 4.22}, {"charges": "-1/-3", "above_valence_band_eV": 1.97, "below_conduction_band_eV": 3.42}]}, "ground_state": {"method": "r²SCAN", "program": "our DFT code", "energy_above_hull_meV_per_atom": 66, "magnetic_order": "none"}, "notes_on_the_results": {"notes": ["Charges from +3 to −3 were calculated, in a supercell of 80 atoms whose images lie 10.5 Å apart. There, at one mean-value k-point, away from Γ, VASP relaxed 68 defect structures with PBEsol, and then, with r²SCAN, the best at each charge that the defect held. A relaxation stops, often at its first step in the second functional, once it is predicted to gain under 4 meV more in the first or 8 meV in the second, and that gain is counted. One that runs out of steps may have up to 50 meV left. The size correction (after Kumagai and Oba) uses a static permittivity of 14.4 to 17.9 by axis. Of two sites it is on the one that is lowest at a charge of −3, by 0.55 eV in PBEsol. Its other charges were started only there, and on another site its levels may differ.", "VASP then ran HSE06 on seven of the defect's structures and on the perfect cell, with the atoms held. Those are the states that were stable in r²SCAN or might become so, and the hybrid hasn't tested any other charge. The valence-band top is the perfect cell's highest level, moved by r²SCAN's step from its k-point to the true top, and the gap of 5.4 eV is HSE06's by our DFT code.", "As the Fermi level rises through the gap, the defect's charge goes from +2 to +1, then 0, then −1, then −3. (+2/+1) lies 0.53 eV above the valence-band top and 4.86 eV below the conduction-band bottom. (+1/0) lies 1.11 eV above the valence-band top and 4.28 eV below the conduction-band bottom. (0/−1) lies 1.17 eV above the valence-band top and 4.22 eV below the conduction-band bottom. (−1/−3) lies 1.97 eV above the valence-band top and 3.42 eV below the conduction-band bottom. It takes more than one electron at once (negative U), and there the charge −2 lies 0.39 eV higher.", "Counting from the valence-band top, the study from r²SCAN's energies, in the same gap, has (+2/+1) at 0.67 eV; (+1/0) at 1.01 eV; (0/−1) at 1.17 eV; (−1/−3) at 1.90 eV.", "At a charge of −3, its 6 nearest O (at first 2.23 to 2.39 Å away) move by 0.1 to 0.6 Å outwards. At a charge of −1, one O atom nearby moves 1.6 Å, and then has 1 O at 1.51 Å. At a charge of 0, with one unpaired electron and 91% of the atoms' spin on two O, one O atom nearby moves 1.6 Å, and then has 1 O at 1.36 Å. At a charge of +1, one O atom nearby moves 2.9 Å, into the empty site, and then has 2 O at 1.47 Å. At a charge of +2, with one unpaired electron and 69% of the atoms' spin on one O, one O atom nearby moves 2.6 Å, into the empty site, and then has 2 O at 1.44 Å.", "At a charge of 0, HSE06 leaves a force of 1.8 eV/Å, net of any in the perfect cell, on an atom, so that state might gain up to some tenths of an eV by relaxing.", "The charge 0 is stable by only 0.03 eV, which is within this method's error, so it may not be stable at all. In the study in r²SCAN, the last hole at a charge of +2 is bound hardly more deeply, if at all, than one that traps itself in the perfect crystal, which gains 0.55 eV with its self-interaction avoided. So it may belong or pass to the host, and that charge may not be stable. HSE06 often makes so wide a gap too narrow, by a few tenths of an eV or, in the widest, by over 2 eV, so levels may lie further from one edge or both than is given, and one just inside the true gap may be missed.", "The remaining notes are on the crystal's structure and ground state.", "The crystal lies 66 meV per atom above another structure of this formula, one built by analogy with a form of Ho₃ScO₆, in space group R-3."], "on_the_method": {"known_error": "This sort of defect wasn't checked systematically, but donors' levels deeper than 0.1 eV were 0.3 eV from measured ones on average, and anion vacancies' 0.5 eV."}}, "run_times": {"this_property": ["Our DFT code, r²SCAN single point (20 atoms, 36 k-points): 12 s on 4 vCPUs (AMD EPYC).", "Our DFT code, HSE06 single point with band energies (20 atoms, 36 k-points, bands at 3 k-points): 87 s on 16 vCPUs (AMD EPYC).", "Our DFT code, r²SCAN single point with band energies (20 atoms, 64 k-points, bands at 4 k-points): 14 s on 4 vCPUs (AMD EPYC).", "Our DFT code, r²SCAN DFPT Γ-point phonons, permittivity and Born charges with their ground state (20 atoms, 36 k-points, further k-points of its own for the field's response): 52 s on 16 vCPUs (AMD EPYC).", "pydefect, finite-size charge corrections, 79 runs: 2 to 4 s each on 4 vCPUs, summing to 2.9 min.", "Its runs, timed or not, include those on the perfect crystal, and the semilocal search for the defect's structures."]}}